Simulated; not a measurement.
{"formula": "SrUBr6", "space_group": "C2/c", "property": "band gap", "method": {"name": "HSE06, without phonons or spin–orbit coupling", "program": "dft", "known_error": "We have no test on such magnets, and in our tests on four magnetic dioxides of actinides HSE06 missed the measured gap by 0.3 eV on average."}, "notes": ["Spin–orbit coupling, which is left out, splits a partly filled f shell, and may change this gap markedly.", "Coordinates of k are in the reciprocal axes of the conventional cell.", "The remaining notes are on the crystal's structure and ground state.", "A partly filled 5f shell has several states in r²SCAN, and a calculation can end in one that is up to 0.1 eV per atom above the lowest, with another gap and another ranking of the magnetic orders.", "The ground state's moments on uranium are the spins alone, without the orbital moments that spin–orbit coupling brings. The real moments on uranium, and their order, may be quite different, or they may vanish.", "r²SCAN puts the filled 5f levels of uranium too high and the empty ones too low, so the real gap may be much wider than r²SCAN's, as it was by 1.5 to 2 eV in our tests of three dioxides.", "r²SCAN+rVV10 can choose the wrong magnetic order, or give one to a crystal that really has none."], "caution": "Some of these results are doubtful; see the notes after them.", "structure": {"cell": {"a": 7.634, "b": 12.697, "c": 12.715, "beta": 101.81}, "sites": [["Sr", "4e", 0, 0.0775, 0.25], ["U", "4e", 0, 0.4172, 0.25], ["Br", "8f", 0.107, 0.2625, 0.1225], ["Br", "8f", 0.1136, 0.4259, 0.6278], ["Br", "8f", 0.1533, 0.0839, 0.6195]], "relaxed_in": "r²SCAN+rVV10", "starting_structure": "a guess, made by putting other elements into another crystal's structure, and relaxing or resizing it with learned potentials"}, "values": {"band_gap_eV": 3.08, "gap_type": "direct", "valence_top_at": "zone-boundary point k = (0, 1, 0)", "conduction_bottom_at": "zone-boundary point k = (0, 1, 0)", "least_direct_gap_eV": 3.08, "band_gap_with_spin_orbit_eV": null}, "ground_state": {"method": "r²SCAN+rVV10", "program": "dft", "energy_above_hull_meV_per_atom": 38, "band_gap_eV": 0.93, "band_gap_with_spin_orbit_eV": 0.81, "magnetic_order": "ferromagnetic", "kind_of_order_is_decided_in_this_method": false}, "notes_on_the_results": {"notes": ["Both edges belong to the majority spin.", "The valence bands are as high at a point near k = (0.29, 1, −0.54), to within 0.01 eV.", "The conduction bands are as low at Γ, to within 0.01 eV.", "HSE06's state is the lower of two that were found with the d or f orbitals filled differently, by 6 meV per atom.", "HSE06 with spin–orbit coupling isn't set up here for magnets. The change that the coupling makes in r²SCAN+rVV10 would leave a gap of 2.96 eV, but what it does to this partly filled shell there needn't hold in HSE06.", "The remaining notes are on the crystal's structure and ground state.", "The magnetic order is undecided, since the states that were compared may fill their orbitals differently."]}, "run_times": {"this_property": ["HSE06 single point with band energies (16 atoms, 12 k-points, bands at 5 k-points, spin-polarised): 19 min on 16 vCPUs (Intel Xeon).", "HSE06 single point with band energies (16 atoms, 12 k-points, bands at 5 k-points, spin-polarised): 18 min on 32 vCPUs (Intel Xeon).", "PBEsol+U single point, 2 runs (16 atoms, 9 k-points, spin-polarised): 27 s to 6.2 min each on 4 vCPUs (Intel Xeon).", "PBEsol+U search for the lowest filling of the orbitals (16 atoms, 9 k-points, spin-polarised, light settings): 6.1 min on 4 vCPUs (Intel Xeon).", "Together these used 16 vCPU-hours."]}}